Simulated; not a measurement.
{"formula": "YZr2Zn", "space_group": "Immm", "property": "plasma frequency and Fermi velocity", "method": {"name": "r²SCAN", "program": "The DFT code and BoltzTraP2 26.3.1", "known_error": "In our tests on 28 metals, its plasma frequencies missed the measured ones by 13% in the median and were mostly too high, most of all in the magnets Fe and FeSn, at 1.7 and 2.6 times the measured."}, "notes": ["BoltzTraP2 interpolated the bands from 980 irreducible k-points. The sums over the Fermi surface are at 300 K, without spin–orbit coupling. The plasma frequency is Drude's, unscreened. All electrons are taken to have one mean free path λ, which isn't calculated. Correlations that make electrons heavier are left out."], "structure": {"cell": {"a": 3.392, "b": 5.021, "c": 10.812}, "sites": [["Y", "2a", 0, 0, 0], ["Zr", "4j", 0.5, 0, 0.2861], ["Zn", "2c", 0.5, 0.5, 0]], "relaxed_in": "r²SCAN", "starting_structure": "a calculated one from the Alexandria database"}, "values": {"plasma_frequency_eV": 3.52, "rms_fermi_velocity_1e5_m_per_s": 3.84, "resistivity_times_mean_free_path_1e-16_ohm_m2": 16.1, "lowest_plasma_frequency_eV": 2.75, "highest_plasma_frequency_eV": 4.16, "resistivity_times_mean_free_path_along_best_axis_1e-16_ohm_m2": 12.0, "resistivity_times_mean_free_path_along_worst_axis_1e-16_ohm_m2": 25.7}, "ground_state": {"method": "r²SCAN", "program": "dft", "energy_above_hull_meV_per_atom": 67, "magnetic_order": "none"}, "notes_on_the_results": {"notes": ["The plasma frequency is 4.16 eV along a, 3.50 along b and 2.75 along c, with a root mean square of 3.52. On their own k-mesh, these sums have 0.74 states per eV and atom at the Fermi level.", "The resistivity times λ is 12.0 × 10⁻¹⁶ Ω m² along a, 15.5 along b and 25.7 along c, with a harmonic mean of 16.1."]}, "run_times": {"this_property": ["r²SCAN single point with band energies, 4 runs (4 atoms, 480 k-points): from 12 s (bands at 159 k-points) to 20 s (bands at 320 k-points) on 4 vCPUs (AMD EPYC), summing to 65 s.", "r²SCAN single point with band energies (4 atoms, 480 k-points, bands at 980 k-points): 9 s on 16 vCPUs (AMD EPYC).", "BoltzTraP2, band interpolation and Boltzmann transport, 3 runs (4 atoms, 4 bands): from 3 s (159 irreducible k-points) to 5 s (980 irreducible k-points) on 4 vCPUs (AMD EPYC), summing to 11 s.", "Together these used 7.5 vCPU-minutes."]}}